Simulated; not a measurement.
{"formula": "Zr4Rh2N", "space_group": "Fd-3m", "property": "phonon spectrum", "method": {"name": "harmonic phonons by finite displacements in r²SCAN", "program": "Our DFT code for the forces and phonopy 4.13 for the interpolation, with our own scripts for the force constants and sums", "known_error": "In our tests of r²SCAN, 11 of 136 crystals with a measured structure had an imaginary mode, and in 7 crystals whose lowest mode was at 20i to 73i cm⁻¹, VASP's lay within 9 cm⁻¹ of it."}, "notes": ["The force constants are from frozen waves at 3 distinct wavevectors, on a superlattice that is at least 17 Å across. The softest waves were calculated again with more k-points.", "The electrons are smeared by 0.15 eV, which weakens any anomaly that comes from the Fermi surface.", "The zone's boundary is listed only where a wave doubles the cell.", "In a metal an imaginary mode can depend on the functional: in our test on a compound without moments, one of about 70i cm⁻¹ in r²SCAN was a real 75 in PBEsol.", "The k-points can move a metal's low modes far: in our tests a denser mesh raised one by half in one metal, and made a large imaginary one real in another.", "The dispersion's lines are in the reciprocal axes of the conventional cell, and run from Γ up to the wave that doubles the primitive cell. A point with * is interpolated, which is least sure for the lowest branches, and can make a real mode imaginary.", "A negative frequency is an imaginary one."], "caution": "Some of these results are doubtful; see the notes after them.", "structure": {"origin_choice": 2, "cell": {"a": 12.393}, "sites": [["Zr", "16c", 0, 0, 0], ["Zr", "48f", 0.4421, 0.125, 0.125], ["Rh", "32e", 0.2163, 0.2163, 0.2163], ["N", "16d", 0.5, 0.5, 0.5]], "relaxed_in": "r²SCAN", "starting_structure": "a calculated one from the Materials Project"}, "values": {"has_imaginary_modes": true, "most_imaginary_frequency_cm-1": -27, "most_imaginary_at": "Γ", "highest_frequency_cm-1": 478, "optical_frequencies_at_gamma_cm-1": [-27, -27, -27, 36, 69, 69, 104, 104, 104, 109, 109, 109, 113, 113, 113, 120, 120, 120, 120, 120, 124, 124, 124, 127, 127, 127, 131, 131, 131, 134, 136, 136, 136, 139, 139, 144, 144, 153, 153, 153, 164, 164, 164, 175, 175, 175, 186, 186, 186, 191, 199, 199, 199, 203, 203, 213, 213, 213, 222, 222, 222, 225, 225, 225, 226, 236, 250, 250, 250, 409, 409, 409, 423, 423, 423, 469, 469, 472, 472, 472, 478], "frequencies_at_zone_boundary_cm-1": {"L": [23, 32, 32, 59, 61, 61, 66, 66, 92, 100, 102, 102, 106, 106, 107, 107, 107, 107, 114, 114, 117, 118, 118, 125, 125, 126, 126, 128, 128, 130, 131, 131, 134, 138, 138, 142, 142, 142, 143, 143, 144, 161, 161, 167, 167, 172, 173, 174, 174, 177, 177, 183, 190, 190, 190, 197, 200, 204, 204, 205, 210, 210, 220, 220, 224, 232, 232, 232, 242, 251, 255, 255, 411, 418, 418, 440, 440, 441, 447, 447, 458, 472, 472, 475], "X": [33, 33, 33, 33, 65, 65, 94, 94, 95, 95, 95, 95, 98, 98, 107, 107, 109, 109, 113, 113, 115, 115, 126, 126, 128, 128, 131, 131, 136, 136, 136, 136, 137, 137, 138, 138, 142, 142, 148, 148, 152, 152, 162, 162, 171, 171, 175, 175, 175, 175, 175, 175, 178, 178, 201, 201, 204, 204, 206, 206, 210, 210, 212, 212, 225, 225, 236, 236, 238, 238, 264, 264, 417, 417, 435, 435, 445, 445, 451, 451, 454, 454, 475, 475]}, "dispersion_cm-1": {"(ζ, 0, 0)": {"ζ = 0": [-27, -27, -27, 0, 0, 0, 36, 69, 69, 104, 104, 104, 109, 109, 109, 113, 113, 113, 120, 120, 120, 120, 120, 124, 124, 124, 127, 127, 127, 131, 131, 131, 134, 136, 136, 136, 139, 139, 144, 144, 153, 153, 153, 164, 164, 164, 175, 175, 175, 186, 186, 186, 191, 199, 199, 199, 203, 203, 213, 213, 213, 222, 222, 222, 225, 225, 225, 226, 236, 250, 250, 250, 409, 409, 409, 423, 423, 423, 469, 469, 472, 472, 472, 478], "ζ = 1/2*": [13, 18, 18, 37, 40, 40, 75, 77, 78, 100, 100, 104, 104, 104, 110, 112, 113, 113, 113, 113, 117, 118, 121, 125, 126, 126, 126, 131, 131, 131, 132, 133, 133, 133, 135, 140, 141, 141, 143, 149, 149, 150, 153, 163, 163, 168, 175, 175, 183, 186, 188, 189, 189, 195, 196, 196, 202, 203, 204, 204, 207, 214, 214, 214, 220, 228, 235, 235, 239, 242, 257, 257, 415, 415, 421, 424, 424, 431, 463, 465, 465, 468, 474, 474], "ζ = 1": [33, 33, 33, 33, 65, 65, 94, 94, 95, 95, 95, 95, 98, 98, 107, 107, 109, 109, 113, 113, 115, 115, 126, 126, 128, 128, 131, 131, 136, 136, 136, 136, 137, 137, 138, 138, 142, 142, 148, 148, 152, 152, 162, 162, 171, 171, 175, 175, 175, 175, 175, 175, 178, 178, 201, 201, 204, 204, 206, 206, 210, 210, 212, 212, 225, 225, 236, 236, 238, 238, 264, 264, 417, 417, 435, 435, 445, 445, 451, 451, 454, 454, 475, 475]}, "(ζ, ζ, 0)": {"ζ = 0": [-27, -27, -27, 0, 0, 0, 36, 69, 69, 104, 104, 104, 109, 109, 109, 113, 113, 113, 120, 120, 120, 120, 120, 124, 124, 124, 127, 127, 127, 131, 131, 131, 134, 136, 136, 136, 139, 139, 144, 144, 153, 153, 153, 164, 164, 164, 175, 175, 175, 186, 186, 186, 191, 199, 199, 199, 203, 203, 213, 213, 213, 222, 222, 222, 225, 225, 225, 226, 236, 250, 250, 250, 409, 409, 409, 423, 423, 423, 469, 469, 472, 472, 472, 478], "ζ = 1/2*": [20, 27, 35, 44, 57, 59, 71, 83, 87, 97, 99, 102, 105, 105, 105, 107, 111, 111, 113, 115, 116, 120, 121, 123, 125, 126, 128, 128, 129, 129, 130, 134, 135, 136, 137, 139, 139, 141, 145, 148, 150, 160, 161, 162, 164, 171, 174, 175, 180, 182, 183, 183, 188, 190, 191, 193, 193, 201, 202, 206, 212, 213, 213, 223, 227, 230, 233, 235, 239, 244, 255, 261, 415, 423, 423, 424, 429, 445, 447, 463, 467, 467, 469, 473], "ζ = 1": [33, 33, 33, 33, 65, 65, 94, 94, 95, 95, 95, 95, 98, 98, 107, 107, 109, 109, 113, 113, 115, 115, 126, 126, 128, 128, 131, 131, 136, 136, 136, 136, 137, 137, 138, 138, 142, 142, 148, 148, 152, 152, 162, 162, 171, 171, 175, 175, 175, 175, 175, 175, 178, 178, 201, 201, 204, 204, 206, 206, 210, 210, 212, 212, 225, 225, 236, 236, 238, 238, 264, 264, 417, 417, 435, 435, 445, 445, 451, 451, 454, 454, 475, 475]}, "(ζ, ζ, ζ)": {"ζ = 0": [-27, -27, -27, 0, 0, 0, 36, 69, 69, 104, 104, 104, 109, 109, 109, 113, 113, 113, 120, 120, 120, 120, 120, 124, 124, 124, 127, 127, 127, 131, 131, 131, 134, 136, 136, 136, 139, 139, 144, 144, 153, 153, 153, 164, 164, 164, 175, 175, 175, 186, 186, 186, 191, 199, 199, 199, 203, 203, 213, 213, 213, 222, 222, 222, 225, 225, 225, 226, 236, 250, 250, 250, 409, 409, 409, 423, 423, 423, 469, 469, 472, 472, 472, 478], "ζ = 1/4*": [10, 10, 15, 35, 35, 40, 64, 73, 73, 102, 105, 105, 106, 107, 107, 111, 111, 114, 116, 116, 118, 120, 120, 120, 122, 124, 124, 131, 131, 131, 131, 131, 133, 136, 136, 140, 140, 141, 141, 141, 148, 156, 156, 163, 163, 169, 178, 178, 181, 185, 185, 188, 191, 195, 195, 197, 200, 204, 204, 206, 206, 211, 220, 220, 224, 230, 232, 232, 240, 251, 252, 252, 410, 417, 417, 424, 424, 430, 463, 463, 468, 471, 471, 475], "ζ = 1/2": [23, 32, 32, 59, 61, 61, 66, 66, 92, 100, 102, 102, 106, 106, 107, 107, 107, 107, 114, 114, 117, 118, 118, 125, 125, 126, 126, 128, 128, 130, 131, 131, 134, 138, 138, 142, 142, 142, 143, 143, 144, 161, 161, 167, 167, 172, 173, 174, 174, 177, 177, 183, 190, 190, 190, 197, 200, 204, 204, 205, 210, 210, 220, 220, 224, 232, 232, 232, 242, 251, 255, 255, 411, 418, 418, 440, 440, 441, 447, 447, 458, 472, 472, 475]}}, "density_of_states": {"bin_width_cm-1": 25, "percent_of_modes": [1, 4, 3, 5, 17, 19, 8, 12, 8, 7, 2, 0, 0, 0, 0, 0, 4, 4, 6, 0], "percent_imaginary": 0.2}, "mean_frequency_cm-1": null, "zero_point_energy_meV_per_atom": null, "vibrational_entropy_J_per_K_mol_atoms": null, "isochoric_heat_capacity_J_per_K_mol_atoms": null}, "ground_state": {"method": "r²SCAN", "program": "our DFT code", "energy_above_hull_meV_per_atom": 0, "magnetic_order": "none"}, "notes_on_the_results": {"notes": ["There are imaginary modes at 1 of the 3 wavevectors that were calculated. The lowest calculated mode is 27i cm⁻¹ at Γ. It has 61% of its kinetic energy on Rh and 39% on Zr. So the crystal, as calculated, would distort at 0 K, unless zero-point motion prevents it. Heat can make such a structure stable, which harmonic phonons can't show.", "The sums over the modes don't count as values, since they need every mode to be real. With every imaginary mode, which is 0.2% of all, taken as a real one of the same size, the sums over the zone give a mean frequency of 191 cm⁻¹, a zero-point energy of 35.5 meV per atom, and at 298 K an entropy of 32.7 and a heat capacity of 22.8 J/(K·mol of atoms). The lowest gap in the spectrum runs from 264 to 409 cm⁻¹."]}, "run_times": {"this_property": ["Our DFT code, r²SCAN single point, 45 runs: from 11 s (28 atoms, 6×6×6 k-mesh) to 10 min (56 atoms, 256 k-points) on 16 vCPUs (AMD EPYC), summing to 3.2 h.", "phonopy, phonon spectrum and thermal properties from given force constants (28 atoms): 3 s on 4 vCPUs (AMD EPYC).", "phonopy, phonon density of states from given force constants (28 atoms): 2 s on 4 vCPUs (AMD EPYC).", "phonopy, phonon dispersion from given force constants (28 atoms): 2 s on 4 vCPUs (AMD EPYC).", "Together these used 51 vCPU-hours."]}}